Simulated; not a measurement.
{"property": "migration barrier of a dopant or an impurity", "host": "BAs", "host_structure": "zinc-blende", "guest": "Ca", "defect": "interstitial Ca", "charge": 2, "unpaired_electrons": 0, "choice_of_charge": "Only this charge was tried. It needn't be the stable one at a given Fermi level.", "definition": "The highest point of the lowest path that was found on which the guest can travel without end in at least one direction, counted from the defect's lowest form (a form is a relaxed local minimum), at a fixed charge and spin. As for diffusion in equilibrium, the path needn't pass through that form, though a guest that starts there has to get out of it first. The guest may take a host atom's site while that atom stays beside it (within 3.3 Å for the lowest form, unless the path has a lower one, and about 4.7 Å on the way, or 0.3 Å more in the larger cell). It leaves out the energy to form the defect, and any trapping at others.", "method": "Plane-wave PAW DFT in our DFT code, on the host's r²SCAN lattice, with the supercell fixed and all atoms free. Forms were relaxed from many starts and joined by climbing-image elastic bands, in r²SCAN at 420 eV, in 64 sites with 2×2×2 k-points. The search then went on from its low forms and hops in 216 sites with one mean-value k-point. In all it took 64 relaxations and 47 bands in r²SCAN. r²SCAN's barrier is from single points on the deciding structures, at 520 eV with 2×2×2 k-points. HSE06's adds to each of those the change from r²SCAN to HSE06 in the 64-site cell, where both relaxed the forms and the bands. HSE06 had no search of its own. The barrier has no spin polarisation. Single points at 420 eV, with the searches' k-points, then tested the lowest form and the highest saddle against r²SCAN's triplet and, if that lay under 2.5 eV above, against a start with opposite spins. Warnings about magnetism can come from those. A charged cell has a uniform background, and no correction, which would nearly cancel in a barrier. There is no zero-point, thermal, spin–orbit or added dispersion term.", "known_errors": "Against measured barriers of interstitials, r²SCAN missed 13 in covalent semiconductors, mostly silicon, by 0.11 eV on average (at worst 0.75 too low); 5 of H, Li and He in TiO₂, SnO₂ and In₂O₃ by 0.42 eV on average (at worst 1.15 too low); and 10 loosely measured ones, most in nitrides, by 0.43 eV on average (at worst 1.15 too low). HSE06 did about as well. None was of a halogen or in HfO₂, ZrO₂ or Al₂O₃, and a measured barrier can include trapping or be along a harder direction. The search can miss a lower form or path. A second one, with other random starts and twice the effort, moved 3 of 97 barriers by over 0.1 eV. VASP, on the same structures, came within 0.02 eV of 18 r²SCAN barriers of closed-shell defects in hosts with a gap, on average, and 0.11 at worst.", "migration_barrier_eV": {"r2SCAN": 2.3, "HSE06": 2.4}, "r2SCAN_barrier_is_for_travel": "in all three dimensions", "directions": {"about": "These are r²SCAN's as relaxed, and those by extent count from form A. Directions and planes are in the conventional cell, and stand for their equivalents, which together may span more dimensions than one path does. All but the lowest had a lighter search, and so are upper bounds.", "r2SCAN_barriers_by_extent_of_travel_eV": {"in all three dimensions": 2.31}}, "path": {"about": "Structures and energies here are r²SCAN's as relaxed, before the final single points, and energies count from form A. A letter stands for all of a form's copies by symmetry, and a hop may be taken either way. Up to five of the lowest forms are listed, with those on the path. Other atoms than those named may lie well off their sites.", "forms": {"A": {"r2SCAN_energy_eV": 0.0, "is": "Ca between the sites. Nearest to the guest are 4 B at 2.26 Å and 6 As at 2.58 Å."}, "B": {"r2SCAN_energy_eV": 1.24, "is": "Ca between the sites. Nearest to the guest are 4 As at 2.37 Å and 6 B at 2.52 Å."}, "C": {"r2SCAN_energy_eV": 1.48, "is": "Ca between the sites, with a displaced B atom 2.4 Å from it. Nearest to the guest are 5 B at 2.43 to 2.78 Å and 5 As at 2.50 to 3.02 Å."}}, "hops": [{"hop": 1, "between": ["A", "B"], "largest_moves": "Ca by 2.1 Å", "r2SCAN_energies_along_it_eV": [0.0, 0.94, 2.31, 1.93, 1.43, 1.24], "is_the_highest": true}], "a_sequence_of_hops_that_repeats": [1, 1], "at_the_highest_saddle": "Nearest to the guest are 3 B at 2.29 Å and 3 As at 2.38 Å."}, "r2SCAN_as_relaxed_by_sites_in_the_supercell_eV": {"64": 2.44, "216": 2.31, "64, for the larger cell's form and saddle": 2.44}, "structures": {"about": "The cells are the host's r²SCAN ones. The atoms are those within 4.5 Å of the guest, in Å from it, as r²SCAN relaxed them. The saddle needn't lie beside the lowest form.", "space_group": "F-43m (216)", "conventional_cell_ang": [[4.784, 0.0, 0.0], [0.0, 4.784, 0.0], [0.0, 0.0, 4.784]], "supercell_ang": [[0.0, -14.351, 0.0], [-14.351, 0.0, 0.0], [0.0, 0.0, -14.351]], "lowest_form": ["Ca 0.00 0.00 0.00", "B 1.30 1.30 1.30", "B -1.30 -1.30 1.30", "B 1.30 -1.30 -1.30", "B -1.31 1.31 -1.31", "As 0.00 0.00 -2.58", "As 0.00 2.58 0.00", "As -2.58 0.00 0.00", "As 2.58 0.00 0.00", "As 0.00 -2.58 0.00", "As 0.00 0.00 2.58", "B 3.65 1.22 -1.22", "B -1.22 -3.65 -1.22", "B -3.65 -1.22 -1.22", "B -1.23 -1.22 -3.65", "B -1.22 1.22 3.65", "B 1.22 3.65 -1.23", "B 1.22 1.23 -3.65", "B -1.23 3.65 1.22", "B -3.65 1.23 1.23", "B 1.23 -1.23 3.65", "B 3.65 -1.23 1.23", "B 1.23 -3.65 1.23", "As -2.40 -2.40 -2.40", "As 2.40 2.40 -2.40", "As -2.40 2.40 2.40", "As 2.40 -2.40 2.40", "As 2.46 2.46 2.46", "As 2.46 -2.46 -2.46", "As -2.46 -2.46 2.46", "As -2.46 2.46 -2.46"], "highest_saddle": ["Ca 0.00 0.00 0.00", "B 0.64 0.63 2.10", "B 0.64 -2.10 -0.63", "B -2.10 0.64 -0.64", "As -0.80 2.09 0.79", "As -0.80 -0.79 -2.09", "As 2.09 -0.80 0.80", "As 1.70 1.70 -1.70", "B 3.00 0.52 -0.52", "B 0.52 0.52 -3.00", "B 0.52 3.00 -0.52", "B -1.80 -1.80 1.80", "As -3.09 -0.63 0.63", "As -0.63 -0.63 3.09", "As -0.63 -3.09 0.63", "As 1.82 1.81 3.16", "As 1.82 -3.16 -1.81", "As -3.16 1.82 -1.82", "B -1.97 -1.97 -3.12", "B -1.97 3.12 1.97", "B 3.12 -1.97 1.97"]}, "warnings_in_any_run_including_those_set_aside": {"cutoff_below_recommended": "The cutoff of 420 eV is below the recommended 500 eV.", "neb_end_point": "The last end point has a residual force of 0.162 eV/Å, so the barrier from this end point is underestimated.", "lost_moment": "An atom or the cell lost its initial magnetic moment."}, "run_times": ["a first look at one charge, with several r²SCAN relaxations side by side, in our DFT code (65 atoms): 282 s on 16 vCPUs (AMD EPYC).", "a stretch of the search, which is many r²SCAN relaxations and elastic bands, in our DFT code, 3 runs (65 to 217 atoms): 1,175 to 6,184 s each on 16 vCPUs (AMD EPYC).", "r²SCAN single point, in our DFT code, 2 runs (65 atoms): 34 to 155 s each on 16 vCPUs (AMD EPYC).", "r²SCAN single point, at the higher cutoff and on the finer mesh, in our DFT code, 3 runs (217 atoms): 186 to 203 s each on 16 vCPUs (AMD EPYC).", "relaxations in r²SCAN and then in HSE06, in our DFT code (65 atoms): 133 s on 16 vCPUs (AMD EPYC).", "elastic bands in r²SCAN and then in HSE06, with their ends' relaxations, in our DFT code, 2 runs (65 atoms): 343 to 826 s each on 16 vCPUs (AMD EPYC).", "HSE06 single point, in our DFT code (65 atoms): 114 s on 16 vCPUs (AMD EPYC).", "r²SCAN single points that test a closed shell against spin-polarised states, in our DFT code (217 atoms): 613 s on 16 vCPUs (AMD EPYC).", "r²SCAN and HSE06 single points that test a closed shell against spin-polarised states, in our DFT code, 2 runs (65 atoms): 535 to 795 s each on 16 vCPUs (AMD EPYC)."]}